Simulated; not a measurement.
{"formula": "K3Sc2AlSe6", "space_group": "C2/m", "property": "spin–orbit splittings at the band edges", "method": {"name": "r²SCAN with spin–orbit coupling", "program": "dft", "known_error": "In our tests on 11 semiconductors with no atom heavier than tellurium, r²SCAN's split-off energies were typically 5% under the measured ones (in Carrier and Wei, arXiv:cond-mat/0403409), while its gaps are usually too narrow, and its spin splittings have had only one test against measurement (Sakano et al., arXiv:1205.3005)."}, "notes": ["The bands, and so the gap, were made self-consistent with spin–orbit coupling, with no atom moved.", "The crystal has an inversion, which with time reversal keeps every level twofold, so no band's spins are split.", "Coordinates of k are in the reciprocal axes of the conventional cell.", "The remaining notes are on the crystal's structure and ground state.", "The gap in r²SCAN+rVV10 is typically 20 to 30% too narrow, by our tests."], "caution": "Some of these results are doubtful; see the notes after them.", "structure": {"cell": {"a": 6.803, "b": 11.789, "c": 7.832, "beta": 106.87}, "sites": [["K", "2a", 0, 0, 0], ["K", "4g", 0, 0.3289, 0], ["Sc", "4h", 0, 0.1662, 0.5], ["Al", "2d", 0, 0.5, 0.5], ["Se", "4i", 0.2444, 0, 0.6938], ["Se", "8j", 0.224, 0.3399, 0.6922]], "relaxed_in": "r²SCAN+rVV10", "starting_structure": "a calculated one from the Alexandria database"}, "values": {"r²SCAN_gap_without_the_coupling_eV": 1.7, "r²SCAN_gap_with_the_coupling_eV": 1.58, "valence_top_at": "Γ", "conduction_bottom_at": "near k = (0.33, 1, −0.42)", "valence_spin_splitting_meV": 0, "valence_spin_splitting_coefficient_α_eV_Å": 0, "conduction_spin_splitting_meV": 0, "conduction_spin_splitting_coefficient_α_eV_Å": 0}, "ground_state": {"method": "r²SCAN+rVV10", "program": "dft", "energy_above_hull_meV_per_atom": 64, "magnetic_order": "none"}, "notes_on_the_results": {"notes": ["Without the coupling, the valence edge at Γ has three levels within 417 meV. With it, the second pair of levels there lies 182 meV lower than the first, and the third 639 meV lower. The closest fit to one threefold level has a split-off energy of 398 meV. That doesn't count as a value, since levels so far apart may be unrelated, and fit by chance.", "Without the coupling, the conduction edge isn't a threefold level that lies clear of the other bands, so it gets no split-off energy."]}, "run_times": {"this_property": ["r²SCAN single point (12 atoms, 40 k-points): 15 s on 4 vCPUs (Intel Xeon).", "r²SCAN single point (12 atoms, 180 k-points): 14 s on 16 vCPUs (Intel Xeon).", "r²SCAN single point with band energies (12 atoms, 40 k-points, bands at 77 k-points): 9 s on 16 vCPUs (Intel Xeon).", "r²SCAN single point with band energies (12 atoms, 40 k-points, bands at 15 k-points): 22 s on 4 vCPUs (Intel Xeon).", "r²SCAN+SOC single point with band energies (12 atoms, 40 k-points, with a search for the band edges over many further k-points): 11 s on 16 vCPUs (AMD EPYC).", "Together these used 12 vCPU-minutes."]}}